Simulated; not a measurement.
{"formula": "InSb", "space_group": "F-43m", "property": "a dopant's or impurity's charge states, levels and formation energy", "of": {"defect": "interstitial As"}, "series": ["Guests between the atoms in InSb (F-43m)", "As between the atoms in different crystals"], "results": {"r²SCAN+rVV10": {"method": {"name": "r²SCAN+rVV10 supercell at one k-point, searched from several starting structures in PBEsol, corrected for its size, and set against HSE06's band edges, with the energies of the states that are stable or nearly so from a larger supercell of 128 atoms at four k-points", "program": "VASP 6.6.1 for the supercells and the alignment of the band edges, and our DFT code for the host's permittivities, gap in HSE06 and competing phases, with our own scripts for the search, the relaxations and the size correction", "known_error": "As it's run here, against 10 measured levels of interstitials (all in Si or Ge), this method was 0.08 eV off on average, or 7% of the gap (18% at worst), where guessing mid-gap is 27% off. Any that it didn't find in the gap (2) count as at its edge. That passed our mark. For impurities of all sorts it missed our pass mark in Ge, since it lacked over a fifth of the levels and it often mistook the change from one guest to another: 29 levels were 24% of the gap off on average, and mostly too high. The tests of the method as it's run here weren't blind: the calculation, and our rules for which values count, were refined after results on those cases had been seen, though nothing was fitted to them. Formation energies were checked only for 8 interstitial 3d metals in Si, and were 0.43 eV (16%) from measured ones on average, and mostly too low.", "formation_energies": "They are VASP's, all lowered by 0.03 eV, which is our DFT code's difference from it on single points at a charge of +1, each with its own elements. That is because VASP's PAW files here are lighter."}, "values": {"host_band_gap_in_HSE06_eV": 0.36, "stable_charges": [1, 0], "transition_levels": [{"charges": "+1/0", "rests_on": "a hydrogen-like model with r²SCAN's band mass", "above_valence_band_eV": 0.36, "below_conduction_band_eV": 0.0, "kind": "shallow donor"}], "formation_energy_with_fermi_level_at_valence_band_top_eV": {"+1": 2.08, "0": 2.44, "-1": 3.34}, "formation_energy_with_fermi_level_in_mid_gap_eV": 2.26, "growth_for_these_energies": {"favours_the_defect": "most", "chemical_potentials_from_elements_at_0_K_eV": {"As": -0.32}, "in_equilibrium_with": ["elemental Sb", "solid InAs from the Materials Project"]}}, "bader_charges": {"method": "Bader's partition of r²SCAN+rVV10's density in our DFT code, on VASP's structures and spins, in units of e. They are usually much smaller than formal charges.", "by_the_cell's_charge": {"+1": {"guest": -0.46, "nearest_neighbours": [{"element": "In", "count": 3, "mean_charge": 0.55, "in_the_perfect_crystal": 0.53}, {"element": "Sb", "count": 3, "mean_charge": -0.36, "in_the_perfect_crystal": -0.53}]}}}, "second_code": {"method": "Our DFT code repeated the stable states in r²SCAN+rVV10 as single points on VASP's structures and spins, with its own PAW files and its own energies of the elements. It then searched each for a lower electronic state, with the spin free and the atoms held. The structures, the band edges, any change in a larger supercell and any hydrogen-like estimate are taken from the first calculation, so those aren't checked.", "formation_energy_from_the_elements_in_mid_gap": {"VASP_eV": 1.97, "dft_eV": 1.95, "difference_as_percent": -1.3}, "search_by_charge": {"+1": "It found no state more than 0.05 eV lower."}}}, "HSE06": {"method": {"name": "HSE06 supercell at one k-point, with the atoms relaxed from where r²SCAN+rVV10 left them after a search in PBEsol, and corrected for its size, with r²SCAN+rVV10's changes of energy in a larger supercell of 128 atoms at four k-points", "program": "Our DFT code, after the semilocal runs in VASP 6.6.1, with our own scripts for the search, the relaxations and the size correction", "known_error": "As it's run here, against 9 measured levels of interstitials (all in Si or Ge), this method was 0.13 eV off on average, or 12% of the gap (28% at worst), where guessing mid-gap is 26% off. Any that it didn't find in the gap (2) count as at its edge. That missed our pass mark, since it lacked over a fifth of the levels. It gave no value for 1 more. For impurities of all sorts it missed our pass mark in Ge, since it lacked over a fifth of the levels and it often mistook the change from one guest to another: 30 levels were 24% of the gap off on average, and mostly too high. The tests of the method as it's run here weren't blind: the calculation, and our rules for which values count, were refined after results on those cases had been seen, though nothing was fitted to them."}, "values": {"host_band_gap_eV": 0.36, "stable_charges": [1, 0], "transition_levels": [{"charges": "+1/0", "rests_on": "a hydrogen-like model with r²SCAN's band mass", "above_valence_band_eV": 0.36, "below_conduction_band_eV": 0.0, "kind": "shallow donor"}]}, "second_code": {"method": "For a random sample, VASP repeated this study in HSE06 with its own PAW files, from the same structures of r²SCAN's, which it relaxed. It shares the host's gap, the step from the supercell's k-point to the valence-band top, the permittivity and r²SCAN's changes in a larger supercell. It tried only the spins that r²SCAN had, and made no search for a lower state.", "formation_energy_from_the_elements_in_mid_gap": {"dft_eV": 2.15, "VASP_eV": 2.11, "difference_as_percent": -2.0}, "result": "Neither code has a settled deep level."}}, "DD-RSH-CAM": {"method": {"name": "DD-RSH-CAM supercell at one k-point, with the atoms relaxed from where r²SCAN+rVV10 left them after a search in PBEsol, and corrected for its size, with r²SCAN+rVV10's changes of energy in a larger supercell of 128 atoms at four k-points", "program": "Our DFT code, after the semilocal runs in VASP 6.6.1, with our own scripts for the search, the relaxations and the size correction", "known_error": "As it's run here, against 9 measured levels of interstitials (all in Si or Ge), this method was 0.23 eV off on average, or 20% of the gap (54% at worst), and mostly too high, where guessing mid-gap is 26% off. Any that it didn't find in the gap (2) count as at its edge. That missed our pass mark, since it lacked over a fifth of the levels. It gave no value for 1 more. For impurities of all sorts it missed our pass mark in Ge, since it lacked over a fifth of the levels and it often mistook the change from one guest to another: 30 levels were 23% of the gap off on average, and mostly too high. The tests of the method as it's run here weren't blind: the calculation, and our rules for which values count, were refined after results on those cases had been seen, though nothing was fitted to them."}, "values": {"host_band_gap_eV": 0.44, "stable_charges": [1, 0], "transition_levels": [{"charges": "+1/0", "rests_on": "a hydrogen-like model with r²SCAN's band mass", "above_valence_band_eV": 0.44, "below_conduction_band_eV": 0.0, "kind": "shallow donor"}]}, "second_code": {"method": "For a random sample, VASP repeated this study in DD-RSH-CAM with its own PAW files, from the same structures of r²SCAN's, which it relaxed. It shares the host's gap, the step from the supercell's k-point to the valence-band top, the permittivity and r²SCAN's changes in a larger supercell. It tried only the spins that r²SCAN had, and made no search for a lower state.", "result": "Neither code has a settled deep level."}}}, "agreement": "The functionals r²SCAN+rVV10, HSE06 and DD-RSH-CAM agree that this defect can turn positive (a donor level), and that it is stable at a charge of +1 and 0. A level counts here however deep it is, and needn't dope the crystal. The one level that can be compared is (+1/0): r²SCAN+rVV10, HSE06 and DD-RSH-CAM make it shallow by the same hydrogen-like model, and differ by under 1% of the gap. These results aren't independent: the hybrids start from r²SCAN+rVV10's structures and spins, or from each other's, and try no other charge, and r²SCAN+rVV10 takes HSE06's band edges.", "formation_energy_from_the_elements_in_mid_gap": {"about": "The guest comes from its element at 0 K, and any atom that it replaces returns to its own, so no compound limits their chemical potentials. The Fermi level is in the middle of HSE06's gap, and each method has its own lowest charge there. The elements have r²SCAN's structures and magnetic orders in each method, but for weak moments and moves worth under 0.05 eV, and any change that r²SCAN found in a larger supercell is added in each. Unless it's noted otherwise, the r²SCAN and rev-vdW-DF2 values are VASP's, shifted by our DFT code's difference from it on single points in r²SCAN. The HSE06 value comes from the same code and supercells as its levels, with no dispersion forces. The rev-vdW-DF2 value comes from single points in VASP on r²SCAN's structures and spins, at each charge within 0.5 eV of the lowest in r²SCAN. HSE06's and rev-vdW-DF2's formation energies haven't been checked against measurements.", "r²SCAN+rVV10": {"program": "VASP, shifted towards our DFT code", "charge": 1, "energy_eV": 1.95}, "HSE06": {"program": "our DFT code", "charge": 1, "energy_eV": 2.15, "by_charge_with_fermi_level_at_valence_band_top_eV": {"+1": 1.97}}, "rev-vdW-DF2": {"program": "VASP, shifted towards our DFT code", "charge": 1, "energy_eV": 1.74}, "agreement": {"on_the_sign": "they agree", "spread_eV": 0.41, "spread_as_percent_of_the_mean_size": 21}}, "explaining_quantities": {"about": "These are for the first supercell, and the charges that came out stable, except those whose energy is only an estimate. Each functional relaxes from the last one's structure, and stops once it's predicted to gain under 8 meV more (16 in r²SCAN, after its first step), so distances may be a few hundredths of an Å off its own minimum, or still the last one's. One k-point can split bonds that should be equal, by as much as 6% for a soft centre in a narrow gap, and so a splitting of that size doesn't show a real distortion. A guest's move off its site may be false too. Orbitals are Kohn–Sham ones at the supercell's one k-point, which misses the band edges, and count from that functional's own valence-band top with no correction for the cell's charge, so they aren't transition levels. The nearest atoms needn't all be bonded.", "host_band_edges_on_r²SCAN+rVV10's_structure_with_the_mean_potentials_aligned": {"r²SCAN+rVV10": {"valence_band_top_eV": 0.0, "conduction_band_bottom_eV": 0.11}, "HSE06": {"valence_band_top_eV": -0.2, "conduction_band_bottom_eV": 0.16}}, "host_static_permittivity_in_HSE06_principal_values": [16.0, 16.0, 16.0], "r²SCAN+rVV10": {"moments_and_shares": "within VASP's atomic spheres", "by_charge": {"+1": {"no_atom_moved_in_this_functional": true, "nearest_atoms_Å": {"Sb": [2.74, 2.75, 2.75], "In": [2.91, 2.92, 2.94]}, "largest_move_of_a_host_atom_Å": 0.24, "the_cell's_moment_μB": 0, "highest_filled_orbital": {"eV": -0.16, "percent_on_the_guest": 0}, "lowest_empty_orbital": {"eV": 1.05, "percent_on_the_guest": 12}}}}, "HSE06": {"moments_and_shares": "Hirshfeld's and Voronoi's, in our DFT code", "by_charge": {"+1": {"nearest_atoms_Å": {"Sb": [2.73, 2.74, 2.74], "In": [2.92, 2.92, 2.94]}, "largest_move_of_a_host_atom_Å": 0.23, "the_cell's_moment_μB": 0, "highest_filled_orbital": {"eV": -0.21, "percent_on_the_guest": 1}, "lowest_empty_orbital": {"eV": 1.38, "percent_on_the_guest": 11}}}}, "DD-RSH-CAM": {"moments_and_shares": "Hirshfeld's and Voronoi's, in our DFT code", "by_charge": {"+1": {"no_atom_moved_in_this_functional": true, "nearest_atoms_Å": {"Sb": [2.74, 2.75, 2.75], "In": [2.91, 2.92, 2.94]}, "largest_move_of_a_host_atom_Å": 0.24, "the_cell's_moment_μB": 0, "highest_filled_orbital": {"eV": -0.19, "percent_on_the_guest": 1}, "lowest_empty_orbital": {"eV": 1.39, "percent_on_the_guest": 12}}}}}, "structure": {"host": {"relaxed_in": "r²SCAN+rVV10", "relaxed_by": "our DFT code", "cell": {"a": 6.521}, "sites": [["In", "4a", 0, 0, 0], ["Sb", "4c", 0.25, 0.25, 0.25]], "starting_structure": "a measured one from the Crystallography Open Database"}, "defect_in_r²SCAN+rVV10": {"supercell_vectors_Å": [[9.781, 0.0, -9.781], [0.0, 9.781, -9.781], [9.781, 9.781, 0.0]], "the_16_nearest_atoms_from_the_guest_by_charge_Å": {"+1": [["Sb", 0.75, -2.52, 0.76], ["Sb", -2.51, 0.78, 0.79], ["Sb", 0.8, 0.78, -2.51], ["In", 2.62, -0.89, -0.9], ["In", -0.91, -0.9, 2.62], ["In", -0.93, 2.63, -0.93], ["In", 2.26, 2.3, 2.28], ["Sb", -2.46, -2.43, -2.45], ["Sb", 0.76, 0.77, 4.1], ["Sb", 4.09, 0.79, 0.78], ["Sb", 0.75, 4.12, 0.75], ["In", -0.85, -0.84, -4.12], ["In", -4.13, -0.84, -0.85], ["In", -0.88, -4.13, -0.88], ["In", 2.5, -4.06, 2.49], ["In", -4.12, 2.5, 2.51]]}}}, "notes": {"on all the methods": ["Charges from +1 to −3 were calculated, in a supercell of 54 atoms whose images lie 13.8 Å apart. There, at one mean-value k-point, away from Γ, VASP relaxed 68 defect structures with PBEsol, and then, with r²SCAN+rVV10, the best at each charge that the defect held. A relaxation stops, often at its first step in the second functional, once it is predicted to gain under 4 meV more in the first or 8 meV in the second (16 after its first step), and that gain is counted. One that runs out of steps may have up to 50 meV left. The size correction (after Kumagai and Oba) uses a static permittivity of 16.0, from our DFT code's perturbation theory with HSE06. That permittivity may not be converged. Of the structures in PBEsol, 36 began from random places, at charges of +1, 0 and −1. Where PBEsol left other forms near the best there, the lowest few were relaxed in r²SCAN+rVV10 too. Last, eight in PBEsol began from the best structure of a nearby charge. That stage found no clearly lower state that is counted. Since the first supercell's size can decide between close structures, two more of them, at a charge of +1, were relaxed in r²SCAN+rVV10 in a larger one too. No clearly lower state came of that.", "Only its likeliest places and some random ones were calculated, so a lower one may have been missed.", "A guest that takes a host atom's site, and leaves that atom between the others, can count as this defect too, but the search often misses such forms. The values aren't compared with those of the two as separate defects, which may cost less.", "With so narrow a gap in r²SCAN the bands are far from parabolic, so the band mass is rough, and so is a shallow level's depth.", "Only the nearest neighbours are listed, so longer bonds may be left out.", "Every value leaves out spin–orbit coupling.", "The host was relaxed with its symmetry kept. On a coarser k-mesh that both codes took, VASP's gap with the supercell's PAW files differs from our DFT code's in HSE06 by +0.021 eV (+5.8%), and in DD-RSH-CAM by +0.098 eV (+22.5%). The conduction-band bottom is set by our DFT code's gap, so depths below it from VASP's cells would change by as much against VASP's own.", "DD-RSH-CAM's share of exact exchange comes from the electronic permittivity in HSE06, since r²SCAN nearly closes the gap, and wasn't made self-consistent. Fitted to the screening in the random-phase approximation on r²SCAN's bands, its inverse range is 1.12 Å⁻¹.", "Spin–orbit coupling closes the host's gap in r²SCAN, or nearly does, and may invert its bands, so that gap's change may understate how far the edges move.", "The search can still miss a lower structure. In 91 settled defects of a random sample, twelve further random starting structures at each charge that they held lowered the least energy at some Fermi level by over 0.1 eV in 11, in r²SCAN's first supercell. The median of those falls was 0.4 eV (17% of the gap), and the largest 1.9 eV. Counting unstable charges too, 27 of 424 states fell by over 0.1 eV. This record's values include no such further random structures.", "To scale any error here, 0.1 eV is 28% of this crystal's gap in HSE06. The tests and other runs of ours that the methods' notes cite mostly used earlier builds of the programs."], "on r²SCAN+rVV10": ["Aligned by the mean electrostatic potential, HSE06's valence-band top lies 0.20 eV below r²SCAN+rVV10's, and its conduction-band bottom 0.05 eV above r²SCAN+rVV10's, whose gap is 0.11 eV with the supercell's settings. Spin–orbit coupling is left out, and may narrow that gap by up to a few tenths of an eV. Unless it is said below, a deep level stays put while those edges move, so its depth changes by that edge's shift.", "With r²SCAN+rVV10, VASP also relaxed the states that are stable or nearly so in a larger supercell, of 128 atoms whose images lie 18.4 Å apart, and corrected them likewise. That changed their energies by +0.22 eV at +1 and +0.27 eV at 0. In that cell they and the perfect crystal were last relaxed with four k-points in place of one, which by itself changed their energies by up to 0.12 eV. The results include those changes, while the structures are the first cell's. Any other charge takes the change of the nearest one that was repeated. Counting from the valence-band top, the first cell alone gave (+1/0) shallow, under 0.01 eV from the conduction-band bottom by a hydrogen-like model. A still larger cell might move the formation energy by up to as much again, either way.", "The level (+1/0) is shallow: no deeper state of its electron was found by a search that began in PBEsol, and a hydrogen-like model with a calculated band mass of 0.045 free-electron masses binds it by under 0.01 eV. No negative state was found to be stable in the gap (though the crossing (+1/−1) lies only 0.27 eV inside the conduction band).", "At a charge of +1, it has 3 Sb at 2.74 Å and 3 In at 2.92 Å.", "At a charge of −1 it or the atoms near it can rearrange, but the best such structure that was found misses being stable by 0.55 eV where it comes nearest: it has 2 In at 2.52 to 2.71 Å and 2 Sb at 2.84 to 3.06 Å, and one Sb atom has moved 1.4 Å away from it, and two Sb have formed a bond of 3.22 Å.", "From its element at 0 K, whatever else that would form, it costs 0.31 eV less.", "With the Fermi level at the valence-band top, the formation energy is 4.96 eV at a charge of −2 and 6.07 eV at −3. By these runs those charges are never stable, and in a larger cell the defect may not keep them.", "The chemical potentials rest on energies at 0 K in r²SCAN+rVV10, by our DFT code, of the elements, the host and any competing phases, each relaxed within its symmetry and searched for lower magnetic states in small cells. Those phases were picked from lists of known and predicted crystals by earlier calculations and learned potentials' estimates, so one may have been missed. Unmeasured cells that seem to be only the host with a little of the guest weren't counted."], "on HSE06": ["Our DFT code then relaxed the perfect cell and five of the defect's structures in HSE06, on the same lattice but without dispersion forces. The perfect cell's atoms hardly moved. The valence-band top is the perfect cell's highest level, moved by HSE06's step from its k-point to the true top, and the gap of 0.4 eV is HSE06's by our DFT code. Spin–orbit coupling is left out, and may narrow that gap by up to a few tenths of an eV.", "At each structure's end our DFT code searched for a lower electronic state, with the net spin free. The atoms were held in that search, so it can miss a state that is lower only once they have moved. For the states that count it found none more than 0.03 eV lower.", "With r²SCAN+rVV10, VASP also relaxed the states that are stable or nearly so in a larger supercell, of 128 atoms whose images lie 18.4 Å apart, and corrected them likewise. That changed their energies by +0.22 eV at +1 and +0.27 eV at 0. In that cell they and the perfect crystal were last relaxed with four k-points in place of one, which by itself changed their energies by up to 0.12 eV. HSE06 wasn't run in that cell, and its energies at those charges are given the same changes. Any other charge takes the change of the nearest one that was repeated.", "As the Fermi level rises through the gap, the defect's charge goes from +1 to 0. (+1/0) is shallow: no deeper state of its electron was found, and a hydrogen-like model with a calculated band mass of 0.045 free-electron masses binds it by under 0.01 eV. No negative state was found to be stable in the gap (though the crossing (+1/−1) lies only 0.25 eV inside the conduction band).", "Counting from the valence-band top, the study from r²SCAN+rVV10's energies, in the same gap, has (+1/0) shallow, under 0.01 eV from the conduction-band bottom by a hydrogen-like model.", "At a charge of +1, it has 3 Sb at 2.74 Å and 3 In at 2.93 Å.", "At a charge of −1 it can rearrange, but the best such structure that was found misses being stable by 0.51 eV where it comes nearest: it has 2 In at 2.52 to 2.70 Å and 1 Sb at 2.80 Å, and one Sb atom has moved 1.4 Å away from it, and two Sb have formed a bond of 3.28 Å.", "The defect's own relaxation in HSE06 gained 0.01 eV at +1, 0.02 eV at 0, 0.04 eV at −1, 0.01 eV at −2 and 0.01 eV at −3.", "A shallow level's depth isn't the hybrid's own, since the model takes the mass and permittivity that the study in r²SCAN used."], "on DD-RSH-CAM": ["Our DFT code then relaxed the perfect cell and five of the defect's structures in DD-RSH-CAM, on the same lattice but without dispersion forces. The perfect cell's atoms hardly moved. The valence-band top is the perfect cell's highest level, moved by DD-RSH-CAM's step from its k-point to the true top, and the gap of 0.4 eV is DD-RSH-CAM's by our DFT code. Spin–orbit coupling is left out, and may narrow that gap by up to a few tenths of an eV. DD-RSH-CAM's share of exact exchange falls from 100% at short range to 7% at long range, which is the inverse of the crystal's electronic permittivity, and is half way between at 0.4 Å.", "At each structure's end our DFT code searched for a lower electronic state, with the net spin free. The atoms were held in that search, so it can miss a state that is lower only once they have moved. For the states that count it found none more than 0.03 eV lower.", "With r²SCAN+rVV10, VASP also relaxed the states that are stable or nearly so in a larger supercell, of 128 atoms whose images lie 18.4 Å apart, and corrected them likewise. That changed their energies by +0.22 eV at +1 and +0.27 eV at 0. In that cell they and the perfect crystal were last relaxed with four k-points in place of one, which by itself changed their energies by up to 0.12 eV. DD-RSH-CAM wasn't run in that cell, and its energies at those charges are given the same changes. Any other charge takes the change of the nearest one that was repeated.", "As the Fermi level rises through the gap, the defect's charge goes from +1 to 0. (+1/0) is shallow: no deeper state of its electron was found, and a hydrogen-like model with a calculated band mass of 0.045 free-electron masses binds it by under 0.01 eV. No negative state was found to be stable in the gap (though the crossing (+1/−1) lies only 0.17 eV inside the conduction band).", "Counting from the valence-band top, the study from r²SCAN+rVV10's energies, in HSE06's gap of 0.4 eV, has (+1/0) shallow, under 0.01 eV from the conduction-band bottom by a hydrogen-like model.", "At a charge of +1, it has 3 Sb at 2.74 Å and 3 In at 2.92 Å.", "At a charge of −1 it can rearrange, but the best such structure that was found misses being stable by 0.35 eV where it comes nearest: it has 2 In at 2.53 to 2.70 Å and 2 Sb at 2.83 to 3.07 Å, and one Sb atom has moved 1.4 Å away from it, and two Sb have formed a bond of 3.23 Å.", "The defect's own relaxation in DD-RSH-CAM gained 0.00 eV at +1, 0.01 eV at 0, 0.02 eV at −1, 0.01 eV at −2 and 0.01 eV at −3.", "A shallow level's depth isn't the hybrid's own, since the model takes the mass and permittivity that the study in r²SCAN used."]}, "run_times": ["HSE06 single point, with a search for lower states, in our DFT code (54 atoms): 195 s on 8 vCPUs (AMD EPYC).", "HSE06 relaxation, with a search for lower states, in our DFT code, 6 runs (54 to 55 atoms): 96 to 720 s each on 8 vCPUs (AMD EPYC, Intel Xeon).", "HSE06 band edges of the host in our DFT code (2 atoms): 6 s on 16 vCPUs (AMD EPYC).", "DD-RSH-CAM single point, with a search for lower states, in our DFT code (54 atoms): 255 s on 8 vCPUs (AMD EPYC).", "DD-RSH-CAM relaxation, with a search for lower states, in our DFT code, 6 runs (54 to 55 atoms): 141 to 1,001 s each on 8 vCPUs (AMD EPYC, Intel Xeon).", "DD-RSH-CAM band edges of the host in our DFT code (2 atoms): 6 s on 16 vCPUs (AMD EPYC).", "HSE06 single point of a reference in our DFT code (2 atoms): 28 s on 8 vCPUs (AMD EPYC).", "r²SCAN+rVV10 single point, with a search for lower states, in our DFT code, 2 runs (54 to 55 atoms): 50 to 51 s each on 8 vCPUs (AMD EPYC).", "r²SCAN+rVV10 single point of a reference in our DFT code (2 atoms): 8 s on 8 vCPUs (Intel Xeon)."]}